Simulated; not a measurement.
{"formula": "Ba2ZnO3", "space_group": "C2/c", "property": "effective masses", "method": {"name": "r²SCAN without spin–orbit coupling or phonons, as the bare bands' conductivity masses, averaged over each edge's carriers at 300 K", "program": "The DFT code and BoltzTraP2 26.3.1"}, "notes": ["A carrier's mass is the harmonic mean over directions.", "The distance to the next band is the least at one k-point, among the states within 0.1 eV of the edge.", "Coordinates of k are in the reciprocal axes of the conventional cell.", "The remaining notes are on the crystal's structure and ground state.", "The gap in r²SCAN is typically 20 to 30% too narrow, by our tests."], "caution": "Some of these results are doubtful; see the notes after them.", "structure": {"cell": {"a": 5.85, "b": 11.374, "c": 12.583, "beta": 93.3}, "sites": [["Ba", "8f", 0.2336, 0.2051, 0.3474], ["Ba", "8f", 0.2409, 0.1037, 0.925], ["Zn", "8f", 0.2294, 0.4983, 0.8362], ["O", "4e", 0, 0.0031, 0.25], ["O", "4e", 0, 0.4063, 0.25], ["O", "8f", 0.1817, 0.3297, 0.8669], ["O", "8f", 0.2271, 0.0985, 0.5352]], "relaxed_in": "r²SCAN", "starting_structure": "a measured one from the Crystallography Open Database"}, "values": {"electron_mass_mₑ": 0.39, "electron_masses_by_direction_mₑ": {"along b": 0.35, "at 25° from the normal to the bc plane": 0.4, "at 25° from c": 0.44}, "electron_density_of_states_mass_mₑ": 0.39, "effective_density_of_conduction_states_at_300_K_per_cm3": 6e+18, "conduction_bottom_at": "Γ", "distance_to_the_next_conduction_band_eV": 0.48, "hole_mass_mₑ": 3.3, "hole_masses_by_direction_mₑ": {"along a": 1.2, "normal to the ab plane": 19, "along b": 36}, "hole_density_of_states_mass_mₑ": 6.9, "effective_density_of_valence_states_at_300_K_per_cm3": 4.5e+20, "valence_top_at": "near k = (0, 0.44, 0)", "distance_to_the_next_valence_band_eV": 0.0}, "ground_state": {"method": "r²SCAN", "program": "dft", "energy_above_hull_meV_per_atom": 0, "magnetic_order": "none"}, "notes_on_the_results": {"notes": ["The valence band comes within 0.02 eV of its top at Γ too."], "on_the_method": {"known_error": "We have no test on bands as narrow as its holes', whose masses depend strongly on the functional, and whose real carriers often hop as small polarons, while in our tests the electrons' masses of 12 semiconductors were 8% off HSE06's."}}, "run_times": {"this_property": ["r²SCAN single point with band energies, 5 runs (24 atoms, 24 k-points): from 16 s (bands at 44 k-points) to 71 s (bands at 320 k-points) on 16 vCPUs (AMD EPYC), summing to 3.9 min.", "r²SCAN single point with band energies, 2 runs (24 atoms, 24 k-points): 16 s (bands at 1 k-point) and 17 s (bands at 5 k-points) on 4 vCPUs (AMD EPYC).", "BoltzTraP2, band interpolation and Boltzmann transport (24 atoms, 9 bands, 510 irreducible k-points): 23 s on 4 vCPUs (Intel Xeon).", "Together these used 66 vCPU-minutes."]}}